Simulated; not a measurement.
{"formula": "Ca2Ag3Sn2", "space_group": "C2/m", "property": "electric field gradients and quadrupole couplings", "method": {"name": "r²SCAN", "program": "dft", "known_error": "In our tests on 74 crystals, 83 quadrupole couplings of various elements lay typically 10% from the measured ones, and within 25% four times in five, though small ones can be far off."}, "notes": ["The gradients are for atoms at rest. Vzz is the tensor's principal value of largest size. A coupling is the size of eQVzz/h, for the isotope's tabulated quadrupole moment Q (Stone, IAEA, INDC(NDS)-0833, 2021). A site's number counts its element's sites in the structure's order.", "Spin–orbit coupling is left out, which can move the gradients at and beside Sn. In our tests it moved some heavy elements' by next to nothing, and Bi's in Bi₂Se₃ by over half."], "caution": "Some of these results are doubtful; see the notes after them.", "values": {"sites": {"Ca": {"Vzz_1e21_V_per_m2": 0.73, "asymmetry": 0.1, "Vzz_axis": "at 48° to its shortest bond (to Ag)", "isotope": "43Ca", "quadrupole_coupling_size_MHz": 0.716, "highest_NQR_line_MHz": 0.153}, "Ag1": {"Vzz_1e21_V_per_m2": 10.3, "asymmetry": 0.14}, "Ag2": {"Vzz_1e21_V_per_m2": -4.09, "asymmetry": 0.89}, "Sn": {"Vzz_1e21_V_per_m2": 14.8, "asymmetry": 0.87}}}, "structure": {"cell": {"a": 11.168, "b": 4.622, "c": 7.122, "beta": 113.96}, "sites": [["Ca", "4i", 0.3549, 0, 0.2486], ["Ag", "2a", 0, 0, 0], ["Ag", "4i", 0.0992, 0, 0.4294], ["Sn", "4i", 0.3576, 0, 0.7776]], "relaxed_in": "r²SCAN", "starting_structure": "a calculated one from the Alexandria database"}, "ground_state": {"method": "r²SCAN", "program": "dft", "energy_above_hull_meV_per_atom": 84, "magnetic_order": "none"}, "notes_on_the_results": {"notes": ["At Ag1, Ag2 and Sn, a coarser mesh of k-points may change the gradient by up to a quarter, or by 0.04 × 10²¹ V/m² where it is small.", "Where the asymmetry is near 1, Vzz's sign and axis say little."]}, "run_times": {"this_property": ["r²SCAN single point with electric field gradients, 2 runs (7 atoms): 15 s (1,176 k-points) and 27 s (2,400 k-points) on 16 vCPUs (AMD EPYC)."]}}